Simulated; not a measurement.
{"formula": "Ca2Pt3Ge2", "space_group": "C2/m", "property": "relaxed structure and formation energy", "method": {"name": "r²SCAN", "program": "our DFT code", "known_error": "On alloys and other crystals with few anions or none in our tests, it missed measured formation enthalpies by 0.05 eV per atom and volumes by 1.5% on average. Its competing phases and elements may have used any of our builds. Put on one zero, their energies agreed within 0.13 meV per atom in nine of ten, but about one magnetic run in fifty ended in another state."}, "notes": ["A learned potential took the relaxation's first steps, and DFT finished it. No distortion of lower symmetry was looked for, except any that an order of spins or orbitals brings, so the crystal may be unstable against one.", "The values with spin–orbit coupling rest on a further run, with no atom moved. All the others leave it out. In our tests on six compounds, our DFT code and VASP differed by 0.01 eV per atom on average in the coupling's effect on the formation energy.", "The hull is built from a list of measured and predicted phases of these elements, in the same method. Most of those were relaxed by a learned potential and then loosely by DFT, which in a few left the potential's cell as it was.", "In our tests the cohesive energies of 22 transition metals missed by 0.4 eV per atom on average, and a compound carries its elements' errors in proportion.", "The states at the Fermi level are averaged over about 0.1 eV.", "A label such as Pt1 counts that element's sites, in the structure's order.", "The formation energy is relative to fcc Ca, fcc Pt and diamond Ge."], "values": {"formation_energy_eV_per_atom": -0.851, "energy_above_hull_meV_per_atom": 97, "cohesive_energy_eV_per_atom": 4.99, "band_gap_eV": 0.0, "states_at_fermi_level_per_eV_per_atom": 0.37, "unenhanced_sommerfeld_coefficient_mJ_per_K2_per_mol_of_atoms": 0.88, "density_g_per_cm3": 10.04, "volume_Å3_per_atom": 19.16, "magnetic_order": "none", "formation_energy_with_spin_orbit_eV_per_atom": -0.822, "band_gap_with_spin_orbit_eV": 0.0, "states_at_fermi_level_with_spin_orbit_per_eV_per_atom": 0.39, "dimensions_of_bonding": 3, "is_polar": false, "nearest_neighbours_Å": {"Pt–Ge": 2.53, "Ca–Ge": 3.0}, "neighbours": {"Ca": "4 Ge (1 at 3.00, 2 at 3.05 and 1 at 3.21 Å), 8 Pt at 3.04 to 3.60 Å and 3 Ca (1 at 3.56 and 2 at 3.79 Å)", "Pt1": "4 Ge at 2.62 Å, 2 Pt at 2.81 Å and 6 Ca (4 at 3.22 and 2 at 3.60 Å)", "Pt2": "3 Ge (1 at 2.53 and 2 at 2.55 Å), 4 Pt (1 at 2.81, 1 at 3.13 and 2 at 3.14 Å) and 4 Ca (2 at 3.04 and 2 at 3.10 Å)", "Ge": "5 Pt (1 at 2.53, 2 at 2.55 and 2 at 2.62 Å) and 4 Ca (1 at 3.00, 2 at 3.05 and 1 at 3.21 Å)"}, "shortest_distances_of_other_pairs_Å": {"Ge–Ge": 3.51}, "lowest_mixture_of_other_formulas": [{"formula": "Ca4Pt7Ge6", "space_group": "Im-3m", "share_of_atoms": 0.578, "formation_energy_eV_per_atom": -0.893, "structure_is_by_analogy": true}, {"formula": "Ca4Pt4Ge3", "space_group": "C2/c", "share_of_atoms": 0.299, "formation_energy_eV_per_atom": -1.022, "structure_is_by_analogy": true}, {"formula": "CaPt2", "space_group": "Fd-3m", "share_of_atoms": 0.122, "formation_energy_eV_per_atom": -1.024, "structure_is_from": "the Materials Project"}], "energy_above_that_mixture_meV_per_atom": 97}, "structure": {"cell": {"a": 10.691, "b": 3.904, "c": 7.138, "beta": 115.81}, "sites": [["Ca", "4i", 0.3743, 0, 0.2348], ["Pt", "2a", 0, 0, 0], ["Pt", "4i", 0.123, 0, 0.4367], ["Ge", "4i", 0.3462, 0, 0.7682]], "relaxed_in": "r²SCAN", "before_relaxation": {"source": "a calculated one from the Alexandria database", "space_group": "C2/m", "cell": {"a": 10.733, "b": 3.948, "c": 7.176, "beta": 115.62}, "sites": [["Ca", "4i", 0.3737, 0, 0.2345], ["Pt", "2a", 0, 0, 0], ["Pt", "4i", 0.1216, 0, 0.437], ["Ge", "4i", 0.346, 0, 0.7683]]}}, "notes_on_the_results": {"notes": ["Another structure of this formula, one built by analogy with a form of Ca₂Ni₃Ge₂, in space group Pmma, lies 6 meV per atom above the crystal.", "No lower state came from starting with parallel spins."]}, "run_times": {"relaxation_and_ground_state": ["The learned potential PET-MAD, first guess at the structure, which DFT may not use (7 atoms): 11 s on 4 vCPUs (AMD EPYC).", "Our DFT code, r²SCAN single point, 4 runs (7 atoms): from 6 s (72 k-points, spin-polarised) to 10 s (240 k-points, spin-polarised, light settings) on 4 vCPUs (AMD EPYC), summing to 32 s.", "Our DFT code, r²SCAN single point (7 atoms, 735 k-points): 9 s on 16 vCPUs (AMD EPYC).", "Our DFT code, r²SCAN relaxation (7 atoms, 288 k-points, 6 steps): 12 s on 16 vCPUs (AMD EPYC).", "Our DFT code, r²SCAN single point with band energies (7 atoms, 360 k-points, bands at 477 k-points): 13 s on 16 vCPUs (AMD EPYC).", "Our DFT code, r²SCAN single point with density of states (7 atoms, 180 k-points, 1,440-point k-mesh for the density of states): 11 s on 16 vCPUs (AMD EPYC).", "Our DFT code, r²SCAN+SOC single point with density of states (7 atoms, 180 k-points, 1,440-point k-mesh for the density of states): 37 s on 16 vCPUs (AMD EPYC).", "Together these used 25 vCPU-minutes."]}}